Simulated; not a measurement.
{"formula": "MnZrO3", "space_group": "R3c", "property": "magnetic ground state among collinear orders", "method": {"name": "r²SCAN+U (U = 1.7 eV on Mn)", "program": "dft", "known_error": "On oxides and halides with a U in our tests, it told rightly whether a magnet has a net moment or is an antiferromagnet in 158 of 184, missed measured ordered moments by 0.3 μB on average, and gave an order to 10 of 11 that really have none. Its competing phases and elements may have used one too. Put on one zero, their energies agreed within 0.13 meV per atom in nine of ten, but about one magnetic run in fifty ended in another state."}, "notes": ["The moments are spins alone, and a site's is that within a sphere whose radius is about 0.4 of its atom's shortest bond.", "In our tests on oxides of divalent Mn or Ni, the gap in r²SCAN with a U was mostly too narrow, by up to 1.8 eV."], "caution": "Some of these results are doubtful; see the notes after them.", "structure": {"cell": {"a": 5.41, "c": 14.456}, "sites": [["Mn", "6a", 0, 0, 0], ["Zr", "6a", 0, 0, 0.2165], ["O", "18b", 0.044, 0.3547, 0.2825]], "relaxed_in": "r²SCAN+U (U = 1.7 eV on Mn)", "starting_structure": "a calculated one from the Materials Project"}, "values": {"magnetic_order": "antiferromagnetic", "kind_of_order_is_decided_in_this_method": true, "net_moment_μB_per_formula_unit": 0.0, "site_moments_μB": {"Mn": [4.17, -4.17]}, "list_of_orders": [{"order": "the ground state's order (spins opposed in all of the Mn–Mn pairs at 3.95 Å and none at 5.42 Å)", "energy_meV_per_magnetic_atom": -27}, {"order": "spins opposed in 2/3 of the Mn–Mn pairs at 3.95 Å and 2/3 at 5.42 Å", "energy_meV_per_magnetic_atom": -21}, {"order": "spins opposed in half of the Mn–Mn pairs at 3.95 Å and none at 5.42 Å", "energy_meV_per_magnetic_atom": -16.3}, {"order": "spins opposed in half of the Mn–Mn pairs at 3.95 Å and 2/3 at 5.42 Å", "energy_meV_per_magnetic_atom": -15.8}, {"order": "parallel spins", "energy_meV_per_magnetic_atom": 0}]}, "ground_state": {"method": "r²SCAN+U", "program": "dft", "energy_above_hull_meV_per_atom": 28}, "notes_on_the_results": {"notes": ["By their coarse meshes of k-points, the list's energies can be several meV off.", "Spins are opposed in all of the Mn–Mn pairs at 3.94 Å and in none at 5.41 Å. The spins form alternating (001) layers, 2.4 Å apart.", "This is the lowest state found from six collinear starts. The list's distances and energies, per Mn, are from rougher runs with fewer k-points, on the structure relaxed from parallel spins. With the two compared states relaxed and with the full k-points, this state lies 28 meV per Mn below parallel spins. The list leaves out further states, from −12.7 up."]}}